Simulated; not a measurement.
{"formula": "SrPdCu2Ga4", "space_group": "R-3m", "property": "relaxed structure and formation energy", "method": {"name": "r²SCAN", "program": "dft", "known_error": "On alloys and other crystals with few anions or none in our tests, it missed measured formation enthalpies by 0.05 eV per atom and volumes by 1.5% on average. Its competing phases and elements may have used any of our builds. Put on one zero, their energies agreed within 0.13 meV per atom in nine of ten, but about one magnetic run in fifty ended in another state."}, "notes": ["A learned potential took the relaxation's first steps, and DFT finished it. No distortion of lower symmetry was looked for, except any that an order of spins or orbitals brings, so the crystal may be unstable against one.", "The hull is built from a list of measured and predicted phases of these elements, in the same method. Most of those were relaxed by a learned potential and then loosely by DFT, which in a few left the potential's cell as it was.", "In our tests the cohesive energies of 22 transition metals missed by 0.4 eV per atom on average, and a compound carries its elements' errors in proportion.", "The states at the Fermi level are averaged over about 0.1 eV.", "A label such as Ga1 counts that element's sites, in the structure's order.", "The formation energy is relative to fcc Sr (ferromagnetic in r²SCAN, unlike the real metal; the moments lower that metal by about 8 meV per Sr atom), fcc Pd (ferromagnetic in r²SCAN, unlike the real metal; the moments lower that metal by about 10 meV per Pd atom), fcc Cu and α-Ga.", "Our list of phases has no other structure of this formula, so none was compared."], "values": {"formation_energy_eV_per_atom": -0.357, "energy_above_hull_meV_per_atom": 100, "cohesive_energy_eV_per_atom": 3.49, "band_gap_eV": 0.0, "states_at_fermi_level_per_eV_per_atom": 0.32, "unenhanced_sommerfeld_coefficient_mJ_per_K2_per_mol_of_atoms": 0.75, "density_g_per_cm3": 6.92, "volume_Å3_per_atom": 18.01, "magnetic_order": "none", "dimensions_of_bonding": 3, "is_polar": false, "nearest_neighbours_Å": {"Cu–Ga": 2.49, "Pd–Ga": 2.64, "Sr–Ga": 3.22}, "neighbours": {"Sr": "6 Ga at 3.22 Å", "Pd": "8 Ga (2 at 2.64 and 6 at 2.66 Å) and 6 Cu at 2.98 Å", "Cu": "7 Ga (3 at 2.49, 3 at 2.57 and 1 at 2.86 Å) and 3 Pd at 2.98 Å", "Ga1": "4 Cu (3 at 2.49 and 1 at 2.86 Å), 3 Pd at 2.66 Å and 3 Ga at 2.86 Å", "Ga2": "3 Cu at 2.57 Å, 1 Pd at 2.64 Å, 3 Ga at 2.86 Å and 3 Sr at 3.22 Å"}, "shortest_distances_of_other_pairs_Å": {"Sr–Cu": 3.87}, "lowest_mixture_of_other_formulas": [{"formula": "SrPdGa3", "space_group": "Cmcm", "share_of_atoms": 0.59, "formation_energy_eV_per_atom": -0.659, "structure_is_from": "the Materials Project"}, {"formula": "Cu9Ga4", "space_group": "P-43m", "share_of_atoms": 0.361, "formation_energy_eV_per_atom": -0.118, "structure_is_from": "the Materials Project"}, {"formula": "SrGa4", "space_group": "I4/mmm", "share_of_atoms": 0.035, "formation_energy_eV_per_atom": -0.479, "structure_is_from": "the Materials Project"}, {"formula": "PdGa", "space_group": "P2_13", "share_of_atoms": 0.014, "formation_energy_eV_per_atom": -0.656, "structure_is_from": "the Materials Project"}], "energy_above_that_mixture_meV_per_atom": 100}, "structure": {"cell": {"a": 4.176, "c": 28.618}, "sites": [["Sr", "3a", 0, 0, 0], ["Pd", "3b", 0, 0, 0.5], ["Cu", "6c", 0, 0, 0.2277], ["Ga", "6c", 0, 0, 0.1278], ["Ga", "6c", 0, 0, 0.4077]], "relaxed_in": "r²SCAN", "before_relaxation": {"source": "a calculated one from the Alexandria database", "space_group": "R-3m", "cell": {"a": 4.236, "c": 28.694}, "sites": [["Sr", "3a", 0, 0, 0], ["Pd", "3b", 0, 0, 0.5], ["Cu", "6c", 0, 0, 0.2285], ["Ga", "6c", 0, 0, 0.1273], ["Ga", "6c", 0, 0, 0.4067]]}}, "notes_on_the_results": {"notes": ["No lower state came from starting with parallel spins."]}, "run_times": {"relaxation_and_ground_state": ["The learned potential PET-MAD, first guess at the structure, which DFT may not use (8 atoms): 16 s on 4 vCPUs (AMD EPYC).", "r²SCAN single point, 5 runs (8 atoms): from 9 s (338 k-points, light settings) to 19 s (722 k-points) on 4 vCPUs, summing to 78 s.", "r²SCAN relaxation (8 atoms, 338 k-points, 7 steps): 10 s on 16 vCPUs (AMD EPYC).", "r²SCAN single point with band energies (8 atoms, 392 k-points, bands at 180 k-points): 11 s on 16 vCPUs (AMD EPYC).", "Together these used 12 vCPU-minutes."]}}